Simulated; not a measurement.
{"formula": "Ce2VZnAs2O2", "space_group": "P-4m2", "property": "magnetic ground state among collinear orders", "method": {"name": "r²SCAN", "program": "dft", "known_error": "On compounds of Ce, Yb and the actinides in our tests, it told rightly whether a magnet has a net moment or is an antiferromagnet in 29 of 41, and gave moments to 30 of 43 that have no magnetic order. Its competing phases and elements may have used any of our builds. Put on one zero, their energies agreed within 0.13 meV per atom in nine of ten, but about one magnetic run in fifty ended in another state."}, "notes": ["The moments are spins alone, and a site's is that within a sphere whose radius is about 0.4 of its atom's shortest bond.", "The polarisation is averaged over about 0.1 eV.", "r²SCAN leaves the 4f electron of trivalent Ce at the Fermi level, which can make an insulator a metal. A partly filled 4f shell has several states in r²SCAN, and a calculation can end in one that is up to 0.1 eV per atom above the lowest.", "r²SCAN can give a metal moments that are too large, or that the real one lacks, and can choose the wrong order.", "The moment on Ce is the spin alone, without the orbital moment, which opposes the spin and is usually larger."], "caution": "Some of these results are doubtful; see the notes after them.", "structure": {"cell": {"a": 4.037, "c": 8.997}, "sites": [["Ce", "2g", 0, 0.5, 0.3661], ["V", "1a", 0, 0, 0], ["Zn", "1b", 0.5, 0.5, 0], ["As", "2g", 0, 0.5, 0.8262], ["O", "1c", 0.5, 0.5, 0.5], ["O", "1d", 0, 0, 0.5]], "relaxed_in": "r²SCAN", "starting_structure": "a calculated one from the Open Quantum Materials Database"}, "values": {"magnetic_order": "ferromagnetic", "kind_of_order_is_decided_in_this_method": false, "net_moment_μB_per_formula_unit": 5.0, "magnetisation_T": 0.4, "site_moments_μB": {"Ce": 0.87, "V": 2.35, "As": -0.04}, "spin_polarisation_at_fermi_level_percent": 100, "whole_band_gap_of_the_insulating_spin_eV": 1.88, "list_of_orders": [{"order": "parallel spins", "energy_meV_per_magnetic_atom": 0}, {"order": "spins opposed in none of the V–V pairs at 4.04 Å, all of the Ce–Ce pairs at 3.74 Å and none at 7.16 Å", "energy_meV_per_magnetic_atom": 2.8}, {"order": "spins opposed in none of the V–V pairs at 4.04 Å, all of the Ce–Ce pairs at 3.74 Å and all at 7.16 Å", "energy_meV_per_magnetic_atom": 23}, {"order": "Ce opposed to V", "energy_meV_per_magnetic_atom": 41}, {"order": "spins opposed in all of the V–V pairs at 4.04 Å, half of the Ce–Ce pairs at 3.74 Å and none at 7.16 Å", "energy_meV_per_magnetic_atom": 82}]}, "ground_state": {"method": "r²SCAN", "program": "dft", "energy_above_hull_meV_per_atom": 29}, "notes_on_the_results": {"notes": ["By their coarse meshes of k-points, the list's energies can be several meV off.", "The magnetic order is undecided, since the lowest states are too close to rank with confidence. One of them has opposed spins and no net moment, and the values are for another.", "This is the lowest state found from 13 collinear starts. The list's distances and energies, per Ce or V atom, are from rougher runs with fewer k-points, on the structure relaxed from parallel spins. With the two compared states relaxed and with the full k-points, the best other state lies 2.7 meV per Ce or V atom higher. The list leaves out further states, from +27 up.", "In its magnetic order, a distortion strains the crystal by up to 0.3% and shifts atoms by up to 0.01 Å, which is averaged out in the structure that is given. Before that averaging, Ce has 4 O at 2.33 to 2.37 Å.", "It is a half-metal, with its gap in the minority spin.", "The search for the ground state has two passes, and its times and messages cover both. That descent is used where it ends clearly lower. The competing phases had no such descent, so a magnetic one may have a lower state too, which would raise the crystal against it. Other runs, those with parallel spins too, may have ended in higher fillings of the orbitals with no warning, so the differences between the magnetic orders can be off either way.", "The filling of the orbitals can lower the symmetry, and so split sites and k-points that would be equivalent. The space group, polarity and names of k-points here are those of the structure with any slight distortion averaged out. To within 0.01 Å, the relaxed atoms themselves have the space group C2."]}}